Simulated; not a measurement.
{"title": "The residual resistivity of Ta2N (anti-CdI2 type) with Al on sites of Ta, 3.0 for each 100 of all its sites, which is 5% of its Ta sites", "composition, at.%": {"Ta": 63.6, "N": 33.3, "Al": 3.0}, "the perfect crystal": "Ta2N (anti-CdI2 type), P-3m1 (164)", "series": ["The residual resistivity of Ta2N (anti-CdI2 type) with Al on sites of Ta", "The residual resistivity of Ta2N (anti-CdI2 type) with defects, about 3 for each 100 of all the crystal's sites", "The residual resistivity of nitrides with Al on sites of the other element, about 3 for each 100 of all the crystal's sites"], "method": "The Kubo–Greenwood formula, summed by our own script on the levels and velocities of plane-wave PAW DFT in VASP 6.6.1, in r²SCAN, PBEsol and LDA, all on structures that PBEsol relaxed at 520 eV on 2×2×2 k-points. Each method has one self-consistent run on each cell, on 8 other inequivalent k-points, at 400 eV, with a Gaussian smearing of 0.1 eV and the PBE PAW datasets N, Al and Ta. The runs have no spin, and no moments were tried. A periodic cell conducts perfectly by itself, so each one's conductivity, as a mean over directions, was summed with an added scattering rate η of 0.1 to 0.5 eV (a Lorentzian's half width), and fitted to 1/(ρ + aη) + cη. The result is the cells' mean ρ, and the extrapolation is our own. The atoms are at rest, so it leaves out phonons, as well as grain boundaries, surfaces, spin–orbit coupling and localisation beyond the cell.", "structures found by": "Three supercells of different shapes each had 132 Ta and 66 N sites. In each, 6 random Ta atoms were replaced by Al. Each cell was shaken and relaxed on the learned potential PET-MAD, and PBEsol then relaxed its atoms and its cell. The disorder is frozen in, and wasn't annealed. We didn't calculate whether the crystal would hold so much, or would hold it in this form, so a real film may instead have other defects, clusters or a second phase.", "our tests": "We compared about 680 of our results with about 3 defects for each 100 sites, in PBEsol, with the dilute limit by another method and program, which they needn't match exactly. In hosts with ample carriers, about 530 defects with no spin gave a median of 0.99 times that limit, with four fifths between 0.78 and 1.22 times, and all between 0.3 and 2.5. Another 70 weak scatterers, whose limit is under 5 µΩ·cm, gave 0.8 to 2.3 times, and 34 that were run with spin 0.2 to 1.9. In semimetals and other hosts with few carriers, 46 gave 0.1 to 3.3 times. That leaves out the cases that we call unresolved and ten whose guests lay in another place, and no larger amount was compared. The functionals share these errors, so their spread is no bound on them.", "lab check": "This method narrowly passed its lab check on crystals. r²SCAN (or PBEsol, for three with moments) was off by a factor of 1.32 on average, where our limit for passing is 1.35, against the measured residual resistivities of 21 crystals with 2 to 26% of vacancies or solutes. It gave 0.6 to 1.3 times the measured value, but 3.5 times for one nitride whose perfect crystal is unstable. It put in the right order all ten pairs that differ only in amount, and whose measured values differ by over 20%. None had interstitials or exchanged atoms, and none was of NiAl, TiN, Ru, Mo, Rh or Ir.", "results": {"r²SCAN": {"the residual resistivity, in µΩ·cm": 26.5, "the same from each cell alone, µΩ·cm": [25.0, 29.1, 25.4], "the same from η of 0.2 to 0.6 eV, µΩ·cm": 29.9, "the same for the perfect crystal, which should give zero, µΩ·cm": 1.1, "states at the Fermi level, per eV and atom": 0.36, "the perfect crystal's states there": 0.37}, "PBEsol": {"the residual resistivity, in µΩ·cm": 26.2, "the same from each cell alone, µΩ·cm": [24.3, 28.1, 26.3], "the same from η of 0.2 to 0.6 eV, µΩ·cm": 29.6, "the same for the perfect crystal, which should give zero, µΩ·cm": 1.0, "states at the Fermi level, per eV and atom": 0.38, "the perfect crystal's states there": 0.37}, "LDA": {"the residual resistivity, in µΩ·cm": 26.3, "the same from each cell alone, µΩ·cm": [24.4, 28.0, 26.6], "the same from η of 0.2 to 0.6 eV, µΩ·cm": 29.8, "the same for the perfect crystal, which should give zero, µΩ·cm": 1.0, "states at the Fermi level, per eV and atom": 0.38, "the perfect crystal's states there": 0.38}}, "the methods' range, as % of their mean": 1, "the resistivity over the number of defects for each 100 of all the sites, µΩ·cm": {"r²SCAN": 8.7, "PBEsol": 8.6, "LDA": 8.7}, "each element's rough share of the states at the Fermi level within the atoms' spheres, in r²SCAN, %": {"Ta": 94, "N": 6, "Al": 0}, "the relaxed cells, in PBEsol": {"density, g/cm³": 15.3, "the perfect crystal's density, g/cm³": 15.8, "swelling over the perfect crystal with as many sites, % by volume (unsure by 0.5 points or more)": -0.8, "the largest principal strain of any cell against the perfect crystal, at equal volumes, % (unsure by up to 2 points)": 0.8, "rms move of the atoms from their sites, Å": 0.04, "shortest and typical distance from an atom of the first element to the nearest of the second, Å": {"Al–Al": [2.77, 3.52], "Al–N": [2.11, 2.15], "Al–Ta": [2.81, 2.83], "N–N": [2.83, 3.05], "N–Ta": [2.12, 2.15], "Ta–Ta": [2.9, 2.94]}}, "the first cell": {"vectors, Å": [[6.123, -5.3, 9.663], [9.178, 10.61, 0.009], [-7.654, 7.971, 9.676]], "atoms, Å": [["N", -7.63, 7.97, 9.68], ["N", -1.53, 2.66, 4.84], ["N", -1.54, 2.67, 9.67], ["N", -1.53, 2.67, 14.5], ["N", -3.07, 5.41, 9.7], ["N", -3.06, 5.33, 14.51], ["N", -4.52, 7.94, 9.7], ["N", 4.6, -2.65, 9.67], ["N", 3.08, -0.01, 4.83], ["N", 3.07, 0.0, 9.67], ["N", 3.06, 0.02, 14.5], ["N", 1.53, 2.65, 4.84], ["N", 1.52, 2.66, 9.66], ["N", 1.53, 2.77, 14.53], ["N", 0.0, 5.31, 4.84], ["N", -0.02, 5.33, 9.66], ["N", 0.07, 5.29, 14.53], ["N", -1.63, 7.93, 9.71], ["N", -1.53, 7.96, 14.51], ["N", -3.06, 10.62, 9.68], ["N", 7.69, -2.66, 9.67], ["N", 6.13, 0.0, 9.67], ["N", 4.62, 2.65, 4.83], ["N", 4.59, 2.66, 9.67], ["N", 4.58, 2.68, 14.5], ["N", 3.07, 5.32, 4.84], ["N", 3.06, 5.32, 9.66], ["N", 3.0, 5.35, 14.54], ["N", 1.53, 7.97, 4.84], ["N", 1.53, 7.98, 9.68], ["N", 1.6, 7.93, 14.53], ["N", -0.02, 10.72, 9.71], ["N", -1.46, 13.22, 9.7], ["N", 9.21, -0.02, 9.68], ["N", 0.01, 10.63, 14.51], ["N", 7.66, 2.66, 9.67], ["N", 6.22, 5.36, 4.81], ["N", 6.12, 5.31, 9.67], ["N", 6.1, 5.32, 14.51], ["N", 4.6, 8.04, 4.86], ["N", 4.58, 7.99, 9.66], ["N", 4.5, 7.92, 14.53], ["N", 3.13, 10.57, 4.86], ["N", 3.05, 10.62, 9.68], ["N", 3.04, 10.62, 14.5], ["N", 1.43, 13.24, 9.71], ["N", 0.0, 15.91, 9.67], ["N", 10.73, 2.63, 9.67], ["N", 9.09, 5.35, 4.8], ["N", 9.19, 5.31, 9.67], ["N", 7.64, 7.88, 4.81], ["N", 7.64, 7.98, 9.67], ["N", 7.64, 7.97, 14.51], ["N", 6.05, 10.57, 4.86], ["N", 6.1, 10.62, 9.67], ["N", 6.11, 10.63, 14.52], ["N", 4.58, 13.26, 4.84], ["N", 4.57, 13.27, 9.68], ["N", 4.58, 13.28, 14.5], ["N", 3.05, 15.93, 9.69], ["N", 12.25, 5.31, 9.66], ["N", 10.71, 7.96, 4.84], ["N", 10.71, 7.96, 9.67], ["N", 9.18, 10.61, 4.84], ["N", 9.17, 10.62, 9.67], ["N", 9.17, 10.63, 14.51], ["Al", -3.07, 7.09, 11.06], ["Al", 1.54, 4.47, 15.87], ["Al", 3.04, 7.06, 15.87], ["Al", -0.01, 12.37, 11.05], ["Al", 7.65, 6.21, 3.47], ["Al", 4.58, 9.73, 6.22], ["Ta", 0.01, 1.75, 1.23], ["Ta", 1.54, 0.88, 3.6], ["Ta", -1.54, 4.42, 6.07], ["Ta", -0.01, 3.56, 8.43], ["Ta", -1.56, 4.45, 10.9], ["Ta", 0.01, 3.56, 13.26], ["Ta", -1.51, 4.44, 15.73], ["Ta", 0.01, 3.55, 18.1], ["Ta", -1.5, 6.2, 13.27], ["Ta", 4.61, -0.9, 6.08], ["Ta", 6.15, -1.78, 8.43], ["Ta", -4.57, 9.71, 10.93], ["Ta", 4.61, 0.9, 3.6], ["Ta", 4.6, -0.89, 10.91], ["Ta", 0.0, 3.54, 3.6], ["Ta", 3.07, 1.77, 6.06], ["Ta", 4.61, 0.89, 8.44], ["Ta", 3.05, 1.77, 10.89], ["Ta", 4.59, 0.92, 13.27], ["Ta", 3.04, 1.8, 15.71], ["Ta", -1.55, 6.22, 8.43], ["Ta", 1.54, 4.43, 6.07], ["Ta", 3.06, 3.55, 8.43], ["Ta", 1.52, 4.43, 10.88], ["Ta", 3.05, 3.56, 13.26], ["Ta", -3.04, 8.86, 8.41], ["Ta", -0.01, 7.09, 6.07], ["Ta", 1.51, 6.22, 8.44], ["Ta", -0.04, 7.09, 10.89], ["Ta", 1.54, 6.21, 13.24], ["Ta", 0.04, 7.07, 15.74], ["Ta", 1.53, 6.21, 18.09], ["Ta", -1.52, 9.72, 10.89], ["Ta", 0.0, 8.86, 13.26], ["Ta", 6.13, 1.76, 6.07], ["Ta", 7.68, 0.88, 8.43], ["Ta", 4.63, 4.41, 1.26], ["Ta", 6.13, 3.55, 3.6], ["Ta", 7.67, -0.9, 10.9], ["Ta", 3.07, 3.56, 3.61], ["Ta", 6.13, 1.77, 10.9], ["Ta", 1.55, 6.2, 3.61], ["Ta", 4.61, 4.43, 6.05], ["Ta", 6.13, 3.54, 8.43], ["Ta", 4.58, 4.43, 10.9], ["Ta", 6.11, 3.56, 13.28], ["Ta", 4.54, 4.46, 15.72], ["Ta", -0.02, 8.87, 8.47], ["Ta", 3.08, 7.09, 6.06], ["Ta", 4.59, 6.21, 8.43], ["Ta", 3.04, 7.09, 10.89], ["Ta", 4.59, 6.2, 13.26], ["Ta", -1.52, 11.49, 8.42], ["Ta", 1.53, 9.74, 6.06], ["Ta", 3.03, 8.86, 8.43], ["Ta", 1.5, 9.75, 10.9], ["Ta", 3.05, 8.85, 13.26], ["Ta", 1.53, 9.72, 15.75], ["Ta", 3.08, 8.86, 18.11], ["Ta", 1.53, 11.51, 13.27], ["Ta", 6.12, 7.05, 1.24], ["Ta", 9.19, 1.76, 10.89], ["Ta", 4.63, 6.2, 3.61], ["Ta", 7.65, 4.43, 6.09], ["Ta", 9.19, 3.53, 8.44], ["Ta", 7.65, 4.42, 10.9], ["Ta", 3.07, 8.85, 3.59], ["Ta", 6.11, 7.09, 6.07], ["Ta", 7.66, 6.2, 8.45], ["Ta", 6.11, 7.08, 10.9], ["Ta", 7.64, 6.2, 13.28], ["Ta", 6.09, 7.08, 15.72], ["Ta", 1.51, 11.51, 8.43], ["Ta", 6.12, 8.85, 8.43], ["Ta", 4.57, 9.74, 10.92], ["Ta", 6.11, 8.85, 13.29], ["Ta", 4.57, 9.72, 15.72], ["Ta", -0.01, 14.15, 8.41], ["Ta", 3.05, 12.36, 6.07], ["Ta", 4.57, 11.54, 8.43], ["Ta", 3.02, 12.4, 10.91], ["Ta", 4.59, 11.51, 13.28], ["Ta", 3.04, 12.4, 15.73], ["Ta", 12.25, 3.54, 8.43], ["Ta", 1.53, 15.03, 10.93], ["Ta", 3.02, 14.15, 13.28], ["Ta", 7.66, 9.71, 1.24], ["Ta", 9.17, 8.84, 3.62], ["Ta", 10.71, 4.42, 10.89], ["Ta", 6.13, 8.84, 3.6], ["Ta", 9.17, 7.07, 6.08], ["Ta", 10.72, 6.2, 8.43], ["Ta", 9.17, 7.08, 10.9], ["Ta", 4.59, 11.5, 3.59], ["Ta", 7.63, 9.71, 6.05], ["Ta", 9.18, 8.86, 8.44], ["Ta", 7.64, 9.74, 10.91], ["Ta", 9.17, 8.86, 13.27], ["Ta", 7.64, 9.73, 15.73], ["Ta", 3.04, 14.17, 8.46], ["Ta", 6.1, 12.35, 6.07], ["Ta", 7.63, 11.52, 8.44], ["Ta", 6.1, 12.39, 10.91], ["Ta", 7.63, 11.51, 13.28], ["Ta", 6.1, 12.39, 15.75], ["Ta", 7.65, 11.51, 18.11], ["Ta", 4.58, 15.03, 6.08], ["Ta", -3.08, 3.57, 8.45], ["Ta", 4.59, 15.05, 10.9], ["Ta", 6.11, 14.18, 13.27], ["Ta", 12.24, 7.06, 6.07], ["Ta", 13.79, 6.19, 8.44], ["Ta", -6.1, 7.08, 10.9], ["Ta", -4.6, 6.19, 13.26], ["Ta", 12.25, 7.07, 10.91], ["Ta", 7.65, 11.5, 3.62], ["Ta", 1.53, -0.89, 6.06], ["Ta", 3.08, -1.76, 8.43], ["Ta", 10.71, 9.72, 10.91], ["Ta", 3.06, -1.74, 13.27], ["Ta", 0.0, 1.76, 6.07], ["Ta", 1.53, 0.9, 8.43], ["Ta", -0.01, 1.78, 10.9], ["Ta", 1.52, 0.92, 13.28], ["Ta", 0.01, 1.8, 15.72], ["Ta", -4.6, 6.21, 8.42]]}, "run_times": ["relaxations with the learned potential PET-MAD, and not DFT, 4 runs (198 atoms): 25 to 37 s each on 4 vCPUs (AMD EPYC, Intel Xeon).", "PBEsol relaxation, in VASP, 4 runs (198 atoms): 1,271 to 2,072 s each on 32 vCPUs (AMD EPYC).", "r²SCAN single point with optical matrix elements, in VASP, 6 runs (198 atoms): 1,182 to 3,195 s each on 32 vCPUs (AMD EPYC, Intel Xeon).", "PBEsol single point with optical matrix elements, in VASP, 6 runs (198 atoms): 949 to 1,485 s each on 32 vCPUs (AMD EPYC, Intel Xeon).", "LDA single point with optical matrix elements, in VASP, 6 runs (198 atoms): 1,009 to 1,521 s each on 32 vCPUs (AMD EPYC)."]}